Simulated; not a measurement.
{"guest": "B", "face": "Mo(110)", "about": "B in place of Mo, from the face inwards. That bears on whether it gathers at the face of a growing film of Mo, or is buried in it. The face was cut from the crystal with a = 3.15 Å.", "method": "Plane-wave PAW DFT in VASP 6.6.1, with its usual datasets at 450 eV. rev-vdW-DF2 made the structures, from the proposals of the learned potential PET-MAD. RPBE, BEEF-vdW and r²SCAN+rVV10 are single points on those, with all lengths scaled to each one's own lattice. The face is an ideal one, in a small cell with no other defect, and energies are electronic unless they say otherwise. The slab is Mo48, 11.1 Å thick with its lowest 16 atoms held, in a cell of 0.56 nm² by 24.6 Å. Its k-mesh is 3×3 for structures and 5×5 for energies, which are extrapolated from a Gaussian smearing of 0.2 eV, and have a dipole correction. The slab's runs have no spin, and each state was tested for a magnet from one start in rev-vdW-DF2. Against rev-vdW-DF2's, lengths are +0.9% in RPBE, +0.6% in BEEF-vdW, +0.0% in r²SCAN+rVV10. The guest is counted from BH3 less 3/2 H2, in the gas, and the atom that it replaces from solid Mo.", "search": "One Mo atom was replaced in each of 3 of its planes. At each site, PET-MAD relaxed 32 starts up to 1.5 Å off the site, and DFT the lowest one or two that stayed within 2.4 Å of it and left the other atoms on theirs. Any structure in which whole planes of the film had slid was set aside, even if lower, since these values are for the unfaulted film. The guest may be lower between the atoms, on top of the face, or where a neighbour has filled the site, none of which is sought here, and nor is any barrier.", "known_errors": ["Our check against measurements, mostly quoted ones, had only lone atoms in pure metals, with no halogen and only two on a lattice site. It added the interstitials' zero-point energies. For the deepest H's energy against the enthalpy of solution in the bulk, in 14 cases (H), rev-vdW-DF2 was off by a mean 0.11 eV (24% of their mean size), and by 21% in the changes between them, which met our mark. The first figure is 42% in RPBE, 52% in BEEF-vdW and 23% in r²SCAN+rVV10. For the face's state against the deepest, beside the enthalpy of segregation, in 15 cases (C, S, Si and H), rev-vdW-DF2 was off by a mean 0.29 eV (23% of their mean size), and by 56% in the changes between them, which missed our mark. The first figure is 25% in RPBE, 25% in BEEF-vdW and 30% in r²SCAN+rVV10. Those on a lattice site were off by 0.70 eV (50%) and 0.75 eV (79%), against measurements that we had marked beforehand as weak.", "In random samples, the differences between a case's states and tops moved by a mean 0.01 eV (1% of their mean size) and at most 0.10 eV, in 174 cases, with two more k-points each way in rev-vdW-DF2. Lone atoms' formation energies then moved by a mean 0.01 eV (1% of their mean size) and at most 0.14 eV, in 171 cases. The Bader charges' grid wasn't tested.", "Our DFT code, a second code with its own datasets, differed on the energies between states and tops by a mean 0.02 eV (1% of their mean size) and at most 0.14 eV, in 122 cases, and in r²SCAN+rVV10 by a mean 0.02 eV (1% of their mean size) and at most 0.15 eV, in 122 cases. It didn't repeat the formation energies.", "On lattice sites, a larger slab moved those differences in rev-vdW-DF2 by a mean 0.11 eV (13% of their mean size) and at most 0.53 eV, in 18 cases, and the formation energies by a mean 0.09 eV (5% of their mean size) and at most 0.59 eV, in 20 cases.", "Between the atoms, a larger slab moved those differences in rev-vdW-DF2 by a mean 0.08 eV (4% of their mean size) and at most 0.37 eV, in 9 cases, and the formation energies by a mean 0.05 eV (4% of their mean size) and at most 0.20 eV, in 9 cases.", "With three times the starts, on the same potential, 1 of 119 states and 1 of 15 tops were new or over 0.05 eV lower."], "sites": [{"site_under_the_outermost_atoms_Å": 0.0, "the_guest_lies": "in the site", "formation_energy_eV": {"rev-vdW-DF2": -0.48, "RPBE": -0.23, "BEEF-vdW": -0.31, "r²SCAN+rVV10": -0.43, "range": "0.25 eV, 69% of their mean size", "signs": "agree"}, "energy_over_that_at_4.4_Å_eV": {"rev-vdW-DF2": -1.26, "RPBE": -1.28, "BEEF-vdW": -1.35, "r²SCAN+rVV10": -1.47, "range": "0.21 eV, 16% of their mean size", "signs": "agree"}, "in_rev-vdW-DF2": {"move_off_the_site_Å": 0.69, "height_over_the_clean_face's_outermost_atoms_Å": -0.47, "nearest_neighbours_Å": {"Mo": [2.31, 2.31, 2.33, 2.33, 2.42]}, "bader_charge_e": -0.75, "largest_move_of_a_film_atom_Å": 0.07, "it_and_its_neighbours_Å": "B 0.00 0.00 -0.47; Mo -0.26 2.25 -0.02; Mo 2.21 0.50 -0.02; Mo -1.57 0.48 -2.12; Mo 0.98 -1.32 -2.12; Mo 1.00 1.40 -2.17"}}, {"site_under_the_outermost_atoms_Å": 2.1, "the_guest_lies": "in the site", "formation_energy_eV": {"rev-vdW-DF2": 0.69, "RPBE": 0.94, "BEEF-vdW": 0.88, "r²SCAN+rVV10": 0.94, "range": "0.25 eV, 29% of their mean size", "signs": "agree"}, "energy_over_that_at_4.4_Å_eV": {"rev-vdW-DF2": -0.09, "RPBE": -0.11, "BEEF-vdW": -0.15, "r²SCAN+rVV10": -0.1, "range": "0.06 eV, 53% of their mean size", "signs": "agree"}, "in_rev-vdW-DF2": {"move_off_the_site_Å": 0.66, "height_over_the_clean_face's_outermost_atoms_Å": -2.76, "nearest_neighbours_Å": {"Mo": [2.16, 2.19, 2.36, 2.57, 2.59]}, "bader_charge_e": -0.7, "largest_move_of_a_film_atom_Å": 1.13, "it_and_its_neighbours_Å": "B 0.00 0.00 -2.76; Mo 0.78 -0.56 -0.83; Mo -1.18 0.82 -4.42; Mo 1.41 -1.01 -4.36; Mo 0.12 2.48 -2.09; Mo -2.31 -0.96 -2.09"}}, {"site_under_the_outermost_atoms_Å": 4.4, "the_guest_lies": "in the site", "formation_energy_eV": {"rev-vdW-DF2": 0.78, "RPBE": 1.05, "BEEF-vdW": 1.04, "r²SCAN+rVV10": 1.04, "range": "0.27 eV, 28% of their mean size", "signs": "agree"}, "in_rev-vdW-DF2": {"move_off_the_site_Å": 0.62, "height_over_the_clean_face's_outermost_atoms_Å": -4.86, "nearest_neighbours_Å": {"Mo": [2.37, 2.37, 2.43, 2.43, 2.53]}, "bader_charge_e": -0.66, "largest_move_of_a_film_atom_Å": 0.09, "it_and_its_neighbours_Å": "B 0.00 0.00 -4.86; Mo -1.49 0.60 -6.60; Mo 1.06 -1.21 -6.60; Mo -0.21 2.37 -4.41; Mo 2.31 0.59 -4.41; Mo 1.06 1.50 -6.61"}}], "run_times": ["rev-vdW-DF2 single points on a crystal at several volumes in VASP (1 atoms): 353 s on 16 vCPUs (AMD EPYC).", "RPBE single points on a crystal at several volumes in VASP (1 atoms): 25 s on 16 vCPUs (AMD EPYC).", "BEEF-vdW single points on a crystal at several volumes in VASP (1 atoms): 420 s on 16 vCPUs (AMD EPYC).", "r²SCAN+rVV10 single points on a crystal at several volumes in VASP (1 atoms): 94 s on 16 vCPUs (AMD EPYC).", "a search with the learned potential PET-MAD, 4 runs (48 atoms): 31 to 73 s each on 16 vCPUs (AMD EPYC, Intel Xeon).", "rev-vdW-DF2 relaxation of a slab in VASP, with the learned potential PET-MAD choosing the steps, 6 runs (48 atoms): 912 to 5,312 s each on 16 vCPUs (AMD EPYC, Intel Xeon).", "rev-vdW-DF2 single point on a slab in VASP, with Bader's charges by critic2, 4 runs (48 atoms): 519 to 1,016 s each on 16 vCPUs (AMD EPYC, Intel Xeon).", "RPBE, BEEF-vdW and r²SCAN+rVV10 single points on a slab in VASP, 4 runs (48 atoms): 2,819 to 5,585 s each on 16 vCPUs (AMD EPYC).", "rev-vdW-DF2 test for spin in VASP, 4 runs (48 atoms): 1,190 to 2,041 s each on 16 vCPUs (AMD EPYC, Intel Xeon).", "rev-vdW-DF2 relaxation of a molecule, and its single points in four functionals, in VASP, 2 runs (2 to 4 atoms): 132 to 462 s each on 16 vCPUs (AMD EPYC)."]}